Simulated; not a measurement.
{"material": "A free film of polar orthorhombic (Pca2₁) HfO2 with (100) faces, 4 layers of cations thick, with its lattice free, bare", "series": ["A free film of polar orthorhombic (Pca2₁) HfO2 with (100) faces, 4 layers of cations thick, bare. What changes is the strain.", "A free film of polar orthorhombic (Pca2₁) HfO2 with (100) faces, with its lattice free, bare. What changes is the thickness.", "A free film of HfO2 with faces that come from the fluorite cube's {100}, 4 layers of cations thick, with its lattice free, bare. What changes is the phase and its face.", "A free film of a compound in the phase polar orthorhombic (Pca2₁) with (100) faces, 4 layers of cations thick, with its lattice free, bare. What changes is the compound."], "method": "Plane-wave PAW DFT in VASP 6.6.1, with static nuclei and a 600 eV cutoff, on a neutral periodic film of Hf8O16 with 14 Å of vacuum and a dipole correction. It was cut from the crystal's r²SCAN+rVV10 structure (indexed on a cell of 5.225, 5.015 and 5.038 Å at 90.0°, 90.0° and 90.0°), with a face of 5.015 × 5.038 Å at 90.0°. Energies are on a 2×2 k-mesh that is shifted off Γ. Levels are on a 2×2 one with Γ, which can miss a band's edge, and so are HSE06's energies, as differences from r²SCAN+rVV10's. One-shot HSE06 is HSE06's energy and levels on r²SCAN+rVV10's orbitals, without self-consistency. There is no vibrational energy, substrate or electrode. It began as the film that was found at that lattice with the help of the learned potential PET-MAD, whose search is in its own record, and r²SCAN+rVV10 then relaxed its atoms and its face's cell, with steps from PET-MAD. Areas are those before that, and its bonds are compared with the crystal's with that strain undone. Every atom was free, with no symmetry. The other functionals' values are single points on that structure and on its crystal's. By our own marks, a film keeps its phase if at most a twentieth of its middle layers' bonds break, as few are new, and as vectors they lie within 0.35 Å of the crystal's on average. A bond that moves by over 1.2 Å counts as broken.", "known_errors": ["r²SCAN+rVV10's bare surface energies, as means over Wulff shapes, against 17 measured on oxides, nearly all by calorimetry on powders: 28% off on average (our mark is 25%), and 7 are too large in size; the changes between them are 79% off (mark 50%), and 37 of 49 go the right way. This missed our marks. The measurements disagree too: monoclinic ZrO2 has 3.45 J/m² by its heat of solution (Radha et al., 2009), and 1.93 by that of adsorbing water (Drazin and Castro, 2015).", "r²SCAN+rVV10's shifts of the outer atoms, against 18 from diffraction on TiO2, Al2O3, MgO and ZnO: 64% off on average (our mark is 40%), and 12 are too large in size; 16 of 18 have the right sign. This missed our marks.", "The crystals' ionisation energies in HSE06, one-shot or self-consistent, against 9 from photoemission on oxides and GaN: 7% off on average (our mark is 10%), and 3 are too large in size; the changes between them are 71% off (mark 50%), and 24 of 27 go the right way. This missed our marks.", "A search with twice the effort, from another seed, found a lower form, by over 0.02 J/m², in 0 of 40 bare films that keep their phase. The largest gain was 0.00 J/m², or 0% of their mean surface energy.", "The records give the forms so found, but a film with no such start may have missed as much.", "In PBEsol, Quantum ESPRESSO's energies for each area differ from VASP's by 1.1% on average, in 82 of our bare films.", "On average over the 348 of our bare HfO2 films that had both, one-shot HSE06 differs from self-consistent HSE06 by 0.3% in the energy for each area, +0.05 eV (+0.6%) in the ionisation energy and +0.13 eV (+2.5%) in the gap.", "Another code, our DFT code, with its own PAW files, puts the polar, antipolar and tetragonal crystals' r²SCAN+rVV10 energies over the monoclinic's within 2.1 meV per cation of VASP's, and within 3.5%."], "doubts": ["Some of these results are doubtful; see the notes after them."], "thickness_at_the_crystal's_density_nm": 1.04, "r²SCAN+rVV10_phase": "Of the 42 bonds that its middle has as cut, it has broken 2, and it has made 4 new. As vectors they lie 0.51 Å from the crystal's. The coordination there is 6.3. So it has left its phase, as it was cut. Of the compound's crystals that we calculated, each turned and strained to fit, the nearest to its middle is polar orthorhombic (Pmn2₁), with the atoms a root-mean-square 0.07 Å off, and the next is tetragonal (P4₂/nmc), at 0.24 Å.", "energies": {"about": "The film's energy over that of its crystal, for the area of its two faces, so it's their mean.", "excess_energy_J_per_m2": {"r²SCAN+rVV10": 1.422, "r²SCAN": 1.153, "PBEsol": 1.081, "LDA": 1.33, "one-shot HSE06": 0.984, "HSE06": 0.98, "spread_as_percent_of_the_main_value": 31}, "the_compound's_usual_phase": "monoclinic (P2₁/c)", "the_film's_energy_over_that_phase's_crystal_meV_per_cation": {"r²SCAN+rVV10": 605.5, "r²SCAN": 516.0, "PBEsol": 486.2, "LDA": 573.0, "one-shot HSE06": 459.6, "HSE06": 458.9}, "its_own_crystal's_part_of_that_meV_per_cation": {"r²SCAN+rVV10": 44.8, "r²SCAN": 61.7, "PBEsol": 60.0, "LDA": 48.6, "one-shot HSE06": 71.9, "HSE06": 72.4}}, "r²SCAN+rVV10_stress": {"principal_strains_percent": [8.14, -6.87], "energy_gained_by_freeing_the_lattice_meV_per_cation": 204.4}, "levels_eV": {"the_top's_vacuum_over_the_bottom's": {"r²SCAN+rVV10": 0.0, "r²SCAN": 0.0, "PBEsol": 0.0, "LDA": 0.0, "HSE06": 0.0}, "about_the_edges": "Against the vacuum beside each face. The film's own edges are its last filled and first empty levels, wherever in the film they lie. The levels' k-mesh misses the film's lowest empty level, so its electron affinity and gap aren't given.", "the_film's_own_edges": {"r²SCAN+rVV10": {"top": {"ionisation_energy": 8.57}, "bottom": {"ionisation_energy": 8.57}}, "one-shot HSE06": {"top": {"ionisation_energy": 9.35}, "bottom": {"ionisation_energy": 9.35}}, "HSE06": {"top": {"ionisation_energy": 9.34}, "bottom": {"ionisation_energy": 9.34}}}}, "r²SCAN+rVV10_structure": {"about": "Coordinations are Hoppe's effective ones, with their weighted bond lengths. An anion's charge is Bader's, with its hydrogens'. A face's anions are those down to 1.2 Å under its outer layer of cations.", "space_group_within_0.05_A": "Pmn2_1", "its_cut_leaves_two_like_faces": true, "the_crystal": {"coordination": 6.8, "bond_A": 2.131, "bader_charge_e": 2.66, "anions": ["4 O on 3 cations at 2.10 Å, -1.32 e", "4 O on 4 cations at 2.17 Å, -1.34 e"]}, "layers_of_cations_from_the_top": {"coordination": [5.2, 6.3, 6.3, 5.2], "bond_A": [2.06, 2.11, 2.11, 2.06], "bader_charge_e": [2.6, 2.64, 2.64, 2.6]}, "spacings_between_them_A": [2.434, 2.749, 2.434], "their_changes_from_the_crystal's_percent": [-6.8, 5.2, -6.8], "each_face's_anions_and_any_foreign_ones_inside": {"top": ["2 O on 2 cations at 1.97 Å, -1.23 e", "2 O on 4 cations at 2.20 Å, -1.36 e"], "bottom": ["2 O on 2 cations at 1.97 Å, -1.23 e", "2 O on 4 cations at 2.20 Å, -1.36 e"]}, "cell_A": [[5.058, 0.376, 0.0], [0.378, 5.058, 0.0], [0.0, 0.0, 23.7]], "fractional_positions": {"O": "0.9832 0.5126 0.7056; 0.4832 0.0126 0.7056; 0.9834 0.0128 0.6264; 0.4834 0.5129 0.6264; 0.9865 0.5160 0.5936; 0.4865 0.0160 0.5936; 0.5585 0.5878 0.5162; 0.0585 0.0878 0.5162; 0.0585 0.5878 0.4838; 0.5585 0.0878 0.4838; 0.4865 0.5160 0.4064; 0.9865 0.0159 0.4064; 0.9834 0.5128 0.3736; 0.4834 0.0128 0.3736; 0.9831 0.0125 0.2944; 0.4831 0.5125 0.2944", "Hf": "0.7334 0.7628 0.6607; 0.2334 0.2628 0.6607; 0.2318 0.7612 0.5580; 0.7318 0.2612 0.5580; 0.7318 0.7611 0.4420; 0.2318 0.2611 0.4420; 0.2334 0.7627 0.3393; 0.7334 0.2627 0.3393"}}, "notes_on_the_results": {"doubts": ["This film has left the phase that it was cut from, so its values are those of what it became, and its energy for each area isn't that phase's surface energy. "]}, "run_times": ["a crystal's r²SCAN+rVV10 relaxation in VASP, with steps from PET-MAD, 6 runs (12 atoms): 264 to 519 s each on 8 vCPUs (AMD EPYC).", "a search of the faces with the learned potential PET-MAD, 2 runs (24 atoms): 119 to 164 s each on 16 vCPUs (AMD EPYC).", "a film's r²SCAN+rVV10 relaxation in VASP, with steps from PET-MAD, 5 runs (24 atoms): 209 to 1,369 s each on 16 vCPUs (AMD EPYC, Intel Xeon).", "relaxations with the learned potential PET-MAD, 2 runs (24 atoms): 41 to 42 s each on 8 vCPUs (AMD EPYC, Intel Xeon).", "a film's single points in VASP, in r²SCAN+rVV10, r²SCAN, PBEsol and the LDA, with Bader's charges by critic2 (24 atoms): 283 s on 16 vCPUs (Intel Xeon).", "a film's one-shot HSE06 single point in VASP, after one in r²SCAN+rVV10 (24 atoms): 177 s on 16 vCPUs (Intel Xeon).", "a film's HSE06 single point in VASP, after one in r²SCAN+rVV10 (24 atoms): 894 s on 16 vCPUs (Intel Xeon).", "a crystal's single points in VASP, in r²SCAN+rVV10, r²SCAN, PBEsol and the LDA, with Bader's charges by critic2, 2 runs (12 atoms): 174 to 257 s each on 8 vCPUs (AMD EPYC).", "a crystal's one-shot HSE06 single point in VASP, after one in r²SCAN+rVV10, 3 runs (12 atoms): 95 to 135 s each on 8 vCPUs (AMD EPYC).", "a crystal's HSE06 single point in VASP, after one in r²SCAN+rVV10 (12 atoms): 544 s on 16 vCPUs (AMD EPYC).", "a crystal's HSE06 single point in VASP, after one in r²SCAN+rVV10, 2 runs (12 atoms): 583 to 599 s each on 32 vCPUs (AMD EPYC).", "a crystal's r²SCAN+rVV10 relaxation in VASP, with steps from PET-MAD, 3 runs (12 to 24 atoms): 415 to 482 s each on 16 vCPUs (AMD EPYC).", "a crystal's single points in VASP, in r²SCAN+rVV10, r²SCAN, PBEsol and the LDA, with Bader's charges by critic2 (12 atoms): 176 s on 16 vCPUs (AMD EPYC)."]}